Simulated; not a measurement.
{"material": "amorphous Si₆₈Zn₃₂ oxide", "nominal_atomic_percent": {"O": 62.69, "Si": 25.37, "Zn": 11.94}, "how_its_cells_were_made": "The learned potential PET-MAD-S 1.6 cooled 6 melts of about 100 atoms (starting temperature 3800 to 4400 K) at 84 to 96 K/ps, with its pressure corrected to DFT's, to 45% of their starting temperature, and then to 300 K in a few ps. VASP, in r²SCAN+rVV10 without spin, then relaxed each glass's atoms and volume at 0 K. Springs kept the hot anions from pairing. So fast a quench leaves more disorder than a real glass has, and the composition may really crystallise or unmix.", "cell": "Number 2 of 6. One cell's values scatter about the glass's.", "atoms_in_the_cell": {"O": 64, "Si": 26, "Zn": 12}, "structure": {"method": "A learned potential's quench, last relaxed in r²SCAN+rVV10 by our DFT code.", "cubic_cell_side_angstrom": 11.512, "positions_angstrom": {"O": [[6.62, 1.81, 2.42], [10.9, 10.12, 11.0], [9.8, 4.45, 2.85], [1.18, 2.3, 6.55], [2.51, 4.47, 1.8], [3.15, 3.32, 7.71], [4.13, 0.91, 0.48], [2.52, 10.14, 10.08], [2.11, 9.55, 7.51], [8.52, 3.02, 1.08], [9.6, 0.9, 9.67], [5.36, 9.6, 6.63], [5.4, 4.85, 8.91], [10.88, 1.07, 5.03], [7.24, 4.33, 2.97], [1.82, 2.1, 0.88], [8.36, 5.63, 0.89], [4.74, 5.85, 1.37], [2.13, 4.57, 5.57], [5.65, 6.89, 10.63], [11.11, 9.48, 5.82], [10.81, 3.25, 9.78], [8.82, 7.85, 10.94], [0.53, 3.09, 2.93], [8.77, 6.73, 4.12], [6.91, 9.83, 4.39], [10.23, 5.7, 10.55], [6.1, 2.74, 4.82], [7.76, 5.7, 9.77], [10.69, 8.72, 8.19], [3.12, 5.8, 8.27], [8.31, 0.34, 1.02], [1.95, 11.04, 0.96], [0.23, 4.17, 0.54], [3.9, 0.64, 7.71], [3.12, 6.32, 10.92], [1.1, 5.13, 9.74], [9.13, 10.74, 7.22], [4.2, 7.34, 6.43], [4.2, 8.62, 8.77], [4.39, 3.52, 0.2], [0.76, 1.12, 9.3], [3.15, 0.93, 2.91], [6.51, 1.92, 11.33], [10.38, 2.11, 7.49], [5.62, 6.57, 4.33], [6.27, 7.27, 8.09], [4.78, 11.44, 4.82], [1.7, 7.71, 9.24], [5.98, 2.41, 7.39], [4.21, 8.35, 0.81], [8.95, 8.18, 6.3], [4.72, 3.62, 2.81], [10.79, 3.66, 5.24], [4.83, 4.52, 6.39], [0.45, 5.53, 3.78], [4.33, 8.89, 4.35], [3.38, 2.2, 5.18], [0.54, 6.73, 5.96], [7.45, 4.49, 6.22], [2.27, 11.27, 5.16], [4.53, 2.0, 9.62], [2.8, 6.76, 4.35], [6.4, 0.21, 8.77]], "Si": [[11.11, 2.25, 6.04], [4.18, 4.66, 7.86], [1.27, 3.47, 1.53], [2.64, 9.03, 8.94], [6.18, 3.55, 6.23], [5.08, 8.19, 7.48], [7.54, 1.71, 1.07], [5.31, 1.26, 8.32], [2.76, 0.86, 1.35], [8.51, 4.4, 1.91], [4.3, 7.3, 4.78], [3.38, 0.72, 4.48], [6.29, 6.18, 9.33], [9.85, 9.38, 6.92], [10.77, 1.82, 9.04], [8.75, 6.27, 10.95], [1.54, 5.93, 4.93], [11.1, 4.14, 3.72], [5.44, 9.93, 4.94], [2.51, 3.13, 6.15], [4.93, 2.09, 11.2], [4.1, 4.39, 1.55], [4.45, 6.92, 0.19], [11.33, 4.55, 10.53], [6.18, 3.1, 3.27], [2.27, 6.21, 9.58]], "Zn": [[3.15, 9.71, 0.4], [8.2, 0.21, 8.45], [10.18, 6.91, 5.36], [3.4, 10.65, 6.66], [2.47, 1.59, 8.62], [7.28, 5.68, 4.74], [0.91, 11.11, 10.63], [0.36, 11.06, 5.24], [7.95, 8.35, 4.56], [0.74, 8.29, 7.04], [10.16, 8.69, 9.99], [9.56, 11.3, 11.38]]}}, "density": {"method": "The volume that VASP's r²SCAN+rVV10 gave after the learned potential's quench.", "known_error": "It was 4% from the measured density (root mean square) in 45 oxide glasses and dense films.", "g_per_cm3": 2.76}, "thermal_conductivity": {"method": "Calculated by the harmonic theory of Allen and Feldman, in r²SCAN+rVV10 without spin, by our plane-wave PAW DFT code. That relaxed the cell's atoms again at its volume, to 0.003 eV/Å, and found its force constants by perturbation theory, at 500 eV and Γ. They were interpolated to 4×4×4 wavevectors, with the long-ranged forces of the Born charges. A mode's diffusivity sums its couplings to the others by the heat flux, and we gave that sum's delta function a Gaussian's standard deviation of 1.4 meV, which is four spacings of the lower half of the modes. The modes have Bose–Einstein statistics, and the structure is frozen at every temperature. Anharmonicity, the long free paths of sound waves, any electrons' heat and a film's interfaces are left out.", "known_error": "It usually reads low, and it failed its check on films. For about 55 bulk oxide glasses at room temperature, it gave a median 0.8 of the measured value, and 0.65 to 1.1 for eight in ten. About a quarter of those were measured as diffusivities, which we multiplied by our own heat capacities. For 19 oxide and nitride films the median was 0.8 too, but that range was 0.5 to 1.6, and it predicted the changes between one laboratory's films no better than assuming none. In–Zn and In–Ga–Zn oxides read 0.45 to 0.75, and no oxide of Hf or Zr could be checked. Other temperatures are nearly unchecked, and the cold values can be much lower still, as Si₃N₄'s was at 100 K.", "at_300_k_w_per_m_k": 0.651, "along_x_y_and_z_at_300_k_w_per_m_k": [0.688, 0.572, 0.693], "by_temperature_w_per_m_k": {"100 K": 0.346, "150 K": 0.463, "200 K": 0.545, "250 K": 0.605, "300 K": 0.651, "400 K": 0.715, "500 K": 0.756, "600 K": 0.782}}, "dielectric_response": {"method": "Perturbation theory in r²SCAN+rVV10 by our DFT code, on a shifted 2×2×2 mesh, with the ions' part from the harmonic modes at Γ. One soft mode can dominate that part in a cell.", "known_error": "These weren't themselves checked against measurements. In 356 oxide cells both constants were a median 2% above those of a method in VASP, whose static constant erred by about 25% against measured oxides. That one was 1.6 to 1.8 times too high for five of nine films with much La or Zr, and only 0.4 to 0.6 of the four highest measured constants, those of Nb₂O₅, SrTa₂O₆, LaLuO₃ and a bismuth borate.", "electronic_dielectric_constant": 2.36, "static_dielectric_constant": 5.03, "mean_born_charges_e": {"O": -1.64, "Si": 3.18, "Zn": 1.84}}, "run_times": ["r²SCAN+rVV10 relaxation, perturbation theory with a field and Allen–Feldman sums in our DFT code (102 atoms): 526 s on 16 vCPUs (AMD EPYC)."]}